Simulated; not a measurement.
{"formula": "Ge3As2P", "space_group": "C2/m", "property": "one free layer's structure and bands, and the energy to peel it off the crystal", "method": {"name": "r²SCAN+rVV10, with HSE06 for the gap that is marked so", "program": "dft", "known_error": "In our tests its exfoliation energies lay within the wide scatter of measurements for three crystals and 35% under the one measurement for a fourth, the gaps of 11 monolayers were on average a fifth narrower than tunnelling spectra give on a substrate (which itself narrows them), and the ionisation energies of three dichalcogenides were within 0.15 eV of the usual values on a substrate, so that with the narrow gaps their affinities came out 0.4 to 0.6 eV too large, while wide-gap BN's ionisation energy was 1.5 eV too small. Those tests were all without HSE06."}, "notes": ["Here k is in the reciprocal vectors of the layer's cell.", "The layer's values leave out spin–orbit coupling.", "The layer was relaxed with about 14 Å of vacuum between its images, keeping its symmetry, and wasn't tested for distortions or unstable vibrations. Its cell is converged to about 0.3% by its stress, with any steps made between relaxations in fixed cells.", "The space group and the ground state are the bulk crystal's, as are the sizes of the errors in the later notes, though their warnings about the method hold for the layer too."], "caution": "Some of these results are doubtful; see the notes after them.", "values": {"exfoliation_energy_meV_per_Å2": 18.8, "exfoliation_energy_meV_per_atom": 64, "layer_band_gap_eV": 1.84, "layer_gap_is_direct": false, "layer_least_direct_gap_eV": 2.0, "layer_valence_top_at": "k = (0, 0.5)", "layer_conduction_bottom_at": "Γ", "layer_band_gap_hse06_eV": 2.22, "layer_ionisation_energy_eV": 5.66, "layer_electron_affinity_eV": 3.82, "layer_magnetic_order": "none", "layer_thickness_between_outermost_nuclei_Å": 5.03, "layer_strain_when_freed_percent": {"least": -1.1, "greatest": -0.7}, "layer_spacing_in_the_crystal_Å": 6.76, "shortest_contact_between_layers_Å": 3.47}, "structure": {"free_layer": {"layer_group_in_its_standard_setting": "c2/m11", "cell": {"a": 3.701, "b": 10.982, "gamma": 99.7}, "columns": ["element", "x", "y", "height_Å"], "atoms": [["Ge", 0.6799, 0.3598, -1.288], ["Ge", 0.32, 0.64, -1.165], ["Ge", 0.0548, 0.1095, -0.28], ["Ge", 0.9452, 0.8905, 0.28], ["Ge", 0.68, 0.36, 1.165], ["Ge", 0.3201, 0.6402, 1.288], ["As", 0.226, 0.4521, -2.513], ["As", 0.8864, 0.7728, -1.843], ["As", 0.1136, 0.2272, 1.843], ["As", 0.774, 0.5479, 2.513], ["P", 0.574, 0.1479, -1.696], ["P", 0.426, 0.8521, 1.696]], "relaxed_in": "r²SCAN+rVV10"}, "bulk_crystal": {"cell": {"a": 15.944, "b": 3.728, "c": 9.529, "beta": 103.16}, "sites": [["Ge", "4i", 0.0679, 0, 0.092], ["Ge", "4i", 0.2611, 0, 0.715], ["Ge", "4i", 0.3711, 0, 0.5727], ["As", "4i", 0.033, 0, 0.3334], ["As", "4i", 0.34, 0, 0.309], ["P", "4i", 0.348, 0, 0.9483]], "relaxed_in": "r²SCAN+rVV10", "starting_structure": "a calculated one from the Open Quantum Materials Database"}}, "ground_state": {"method": "r²SCAN+rVV10", "program": "dft", "energy_above_hull_meV_per_atom": 3, "magnetic_order": "none"}, "notes_on_the_results": {"notes": ["Where the edges lie is less sure than the gap, since other valleys may come close.", "In HSE06, by the DFT code, at the same positions and without spin–orbit coupling, the layer's gap is 2.22 eV, indirect by 0.19 eV. The crystal's gap in HSE06 is 1.16 eV.", "The shortest contact between the crystal's layers is As–P, which may be partly a chemical bond, unlike those in the van der Waals crystals of our tests.", "The remaining notes are on the crystal's structure and ground state.", "At its size, the gap in r²SCAN+rVV10 is typically 20 to 40% too narrow, by our tests, and can be under half the real one."]}, "run_times": {"this_property": ["r²SCAN+rVV10 single point, 8 runs (12 atoms, 162 k-points): 9 to 20 s each on 16 vCPUs (AMD EPYC), summing to 95 s.", "r²SCAN+rVV10 single point, 2 runs (12 atoms, cell with vacuum): 16 s (18 k-points) and 19 s (27 k-points) on 4 vCPUs (AMD EPYC).", "r²SCAN+rVV10 relaxation in a fixed cell, 4 runs (12 atoms, 27 k-points, cell with vacuum): from 12 s (5 steps) to 14 s (4 steps) on 16 vCPUs (AMD EPYC), summing to 53 s.", "r²SCAN+rVV10 single point with band energies, 2 runs (12 atoms, 18 k-points, cell with vacuum): 11 s (bands at 26 k-points) and 24 s (bands at 47 k-points) on 16 vCPUs.", "HSE06 single point with band energies (12 atoms, 12 k-points, bands at 4 k-points): 26 s on 32 vCPUs (AMD EPYC).", "HSE06 single point with band energies (12 atoms, 60 k-points, bands at 4 k-points): 28 s on 16 vCPUs (AMD EPYC).", "Together these used 72 vCPU-minutes."]}}